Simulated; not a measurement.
{"formula": "MnPt2Al8", "space_group": "Immm", "property": "relaxed structure and formation energy", "method": {"name": "r²SCAN", "program": "dft", "known_error": "On magnetic metals in our tests, it missed measured formation enthalpies by 0.08 eV per atom and volumes by 2% on average. Its competing phases and elements may have used any of our builds. Put on one zero, their energies agreed within 0.13 meV per atom in nine of ten, but about one magnetic run in fifty ended in another state."}, "notes": ["A learned potential took the relaxation's first steps, and DFT finished it. No distortion of lower symmetry was looked for, except any that an order of spins or orbitals brings, so the crystal may be unstable against one.", "The values with spin–orbit coupling rest on a further run, with no atom moved and the spins started along c. All the others leave it out.", "The hull is built from a list of measured and predicted phases of these elements, in the same method. Most of those were relaxed by a learned potential and then loosely by DFT, which in a few left the potential's cell as it was.", "In our tests the cohesive energies of 22 transition metals missed by 0.4 eV per atom on average, and a compound carries its elements' errors in proportion.", "The states at the Fermi level are averaged over about 0.1 eV.", "A label such as Al1 counts that element's sites, in the structure's order.", "The formation energy is relative to antiferromagnetic δ-Mn (lower in r²SCAN than its usual form), fcc Pt and fcc Al.", "Our list of phases has no other structure of this formula, so none was compared.", "r²SCAN can give a metal moments that are too large, or that the real one lacks, and can choose the wrong order."], "caution": "Some of these results are doubtful; see the notes after them.", "values": {"formation_energy_eV_per_atom": -0.537, "energy_above_hull_meV_per_atom": 77, "cohesive_energy_eV_per_atom": 4.48, "band_gap_eV": 0.0, "states_at_fermi_level_per_eV_per_atom": 0.29, "unenhanced_sommerfeld_coefficient_mJ_per_K2_per_mol_of_atoms": 0.69, "density_g_per_cm3": 6.57, "volume_Å3_per_atom": 15.2, "magnetic_order": "antiferromagnetic", "kind_of_order_is_decided_in_this_method": true, "net_moment_μB_per_formula_unit": 0.0, "formation_energy_with_spin_orbit_eV_per_atom": -0.533, "band_gap_with_spin_orbit_eV": 0.0, "states_at_fermi_level_with_spin_orbit_per_eV_per_atom": 0.3, "dimensions_of_bonding": 3, "is_polar": false, "nearest_neighbours_Å": {"Pt–Al": 2.61, "Mn–Al": 2.64}, "neighbours": {"Mn": "12 Al (4 at 2.64, 4 at 2.69 and 4 at 2.93 Å) [cuboctahedron]", "Pt": "10 Al at 2.61 to 2.74 Å", "Al1": "2 Pt at 2.63 Å, 7 Al (4 at 2.71, 2 at 2.75 and 1 at 2.96 Å) and 2 Mn at 2.93 Å", "Al2": "2 Mn at 2.64 Å, 2 Pt at 2.74 Å and 8 Al (2 at 2.75, 2 at 2.77 and 4 at 2.81 Å) [cuboctahedron]", "Al3": "3 Pt (2 at 2.61 and 1 at 2.65 Å), 1 Mn at 2.69 Å and 8 Al (7 at 2.71 to 2.93 and 1 at 3.30 Å)"}, "shortest_distances_of_other_pairs_Å": {"Mn–Pt": 3.6, "Mn–Mn": 4.0, "Pt–Pt": 4.0}, "lowest_mixture_of_other_formulas": [{"formula": "Mn3Al10", "space_group": "P6_3/mmc", "share_of_atoms": 0.394, "formation_energy_eV_per_atom": -0.214, "structure_is_from": "the Materials Project"}, {"formula": "Pt8Al21", "space_group": "I4_1/a", "share_of_atoms": 0.351, "formation_energy_eV_per_atom": -0.809, "structure_is_from": "the Materials Project"}, {"formula": "PtAl2", "space_group": "Fm-3m", "share_of_atoms": 0.255, "formation_energy_eV_per_atom": -0.966, "structure_is_from": "the Materials Project"}], "energy_above_that_mixture_meV_per_atom": 77}, "structure": {"cell": {"a": 3.998, "b": 7.242, "c": 11.546}, "sites": [["Mn", "2a", 0, 0, 0], ["Pt", "4i", 0, 0, 0.3119], ["Al", "4h", 0, 0.2046, 0.5], ["Al", "4j", 0.5, 0, 0.1495], ["Al", "8l", 0, 0.2723, 0.158]], "relaxed_in": "r²SCAN", "before_relaxation": {"source": "a calculated one from the Alexandria database", "space_group": "Immm", "cell": {"a": 4.026, "b": 7.261, "c": 11.483}, "sites": [["Mn", "2a", 0, 0, 0], ["Pt", "4i", 0, 0, 0.3113], ["Al", "4h", 0, 0.2034, 0.5], ["Al", "4j", 0.5, 0, 0.1408], ["Al", "8l", 0, 0.2713, 0.1569]]}}, "notes_on_the_results": {"notes": ["In its magnetic order, a distortion strains the crystal by up to 0.3%, which is averaged out in the structure that is given."]}, "run_times": {"relaxation_and_ground_state": ["The learned potential PET-OMat, first guess at the structure, which DFT may not use (11 atoms): 11 s on 4 vCPUs (AMD EPYC).", "r²SCAN single point, 3 runs (11 atoms): from 5 s (189 k-points, light settings) to 14 s (48 k-points, spin-polarised) on 4 vCPUs, summing to 27 s.", "r²SCAN single point, 10 runs (spin-polarised): from 6 s (11 atoms, 288 k-points, light settings) to 23 s (22 atoms, 160 k-points, light settings) on 16 vCPUs, summing to 2.0 min.", "r²SCAN relaxation, 4 runs (spin-polarised): from 10 s (11 atoms, 288 k-points, 6 steps) to 60 s (22 atoms, 288 k-points, 4 steps) on 16 vCPUs, summing to 1.9 min.", "r²SCAN single point with band energies (22 atoms, 288 k-points, bands at 207 k-points, spin-polarised): 37 s on 16 vCPUs (AMD EPYC).", "r²SCAN single point with density of states (22 atoms, 48 k-points, 384-point k-mesh for the density of states, spin-polarised): 31 s on 16 vCPUs (Intel Xeon).", "r²SCAN+SOC single point with density of states (22 atoms, 48 k-points, 384-point k-mesh for the density of states): 2.3 min on 16 vCPUs (Intel Xeon).", "Together these used 2.0 vCPU-hours."]}}